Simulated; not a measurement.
{"formula": "Ba2Au6ZnSi", "space_group": "Fm-3m", "property": "plasma frequency and Fermi velocity", "method": {"name": "r²SCAN", "program": "The DFT code and BoltzTraP2 26.3.1", "known_error": "In our tests on 28 metals, its plasma frequencies missed the measured ones by 13% in the median and were mostly too high, most of all in the magnets Fe and FeSn, at 1.7 and 2.6 times the measured."}, "notes": ["BoltzTraP2 interpolated the bands from 220 irreducible k-points. The sums over the Fermi surface are at 300 K, without spin–orbit coupling. The plasma frequency is Drude's, unscreened. All electrons are taken to have one mean free path λ, which isn't calculated. Correlations that make electrons heavier are left out."], "structure": {"cell": {"a": 9.924}, "sites": [["Ba", "8c", 0.25, 0.25, 0.25], ["Au", "24e", 0.2537, 0, 0], ["Zn", "4a", 0, 0, 0], ["Si", "4b", 0.5, 0.5, 0.5]], "relaxed_in": "r²SCAN", "starting_structure": "a calculated one from the Alexandria database"}, "values": {"plasma_frequency_eV": 4.69, "rms_fermi_velocity_1e5_m_per_s": 8.99, "resistivity_times_mean_free_path_1e-16_ohm_m2": 21.0}, "ground_state": {"method": "r²SCAN", "program": "dft", "energy_above_hull_meV_per_atom": 106, "magnetic_order": "none"}, "notes_on_the_results": {"notes": ["On their own k-mesh, these sums have 0.25 states per eV and atom at the Fermi level."]}, "run_times": {"this_property": ["r²SCAN single point with band energies, 2 runs (10 atoms, 6×6×6 k-mesh): 24 s (bands at 45 k-points) and 33 s (bands at 20 k-points) on 4 vCPUs (Intel Xeon).", "r²SCAN single point with band energies, 5 runs (10 atoms, 6×6×6 k-mesh): from 6 s (bands at 84 k-points) to 49 s (bands at 320 k-points) on 16 vCPUs, summing to 1.9 min.", "BoltzTraP2, band interpolation and Boltzmann transport, 4 runs (10 atoms): from 9 s (4 bands, 20 irreducible k-points) to 11 s (4 bands, 220 irreducible k-points) on 4 vCPUs (AMD EPYC), summing to 39 s.", "Together these used 38 vCPU-minutes."]}}